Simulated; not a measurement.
{"material": "amorphous La₀.₉Y₀.₁O₁.₅ on Si", "family": "amorphous insulators on silicon, germanium and other cubic channels", "design": {"channel": "Si", "host": "La", "guest": "Y", "share": 0.1, "nitrogen": 0}, "what": "one cell of amorphous La₀.₉Y₀.₁O₁.₅", "formula": "La34Y4O57", "method": "Quenched from the melt with the learned potential PET-MAD, which also gave the vibrations, and relaxed with its cell in r²SCAN (our DFT code). The gap with vibrations is from one snapshot, so its difference from the gap at rest is noisy. A gap is at Γ. It passes over one filled level for every 20 anions, and up to as many empty ones that are spread over fewer than ten atoms. The optical permittivity is from r²SCAN in VASP.", "check_against_measurements": {"summary": "This method failed its check, against internal photoemission from one group on 12 channels and photoemission from seven groups on silicon. Between channels, a change in the insulator's conduction edge over the channel's valence edge was 0.68 eV off (root mean square), where 0.5 was allowed and predicting no change gives 0.70. A change of insulator was 0.69 eV off for electrons, against 0.64, and 0.87 for holes, against 0.92. Without silica, both were about twice as far off as predicting no change. Against internal photoemission, the conduction edges of insulators other than silica lay 0.5 eV too low on silicon, on average, and 0.5 eV too high on germanium. Barriers for holes were 0.7 eV too high on average, and Al₂O₃'s and HfO₂'s on silicon 0.9 to 2.3 eV too high. Nine of the alloy channels weren't compared, SiGe among them. The channel's gap, which the barrier for electrons subtracts, is unchecked, as are the density, the permittivity and the bonds.", "properties": {}}, "caveats": ["By our own rule, a cell is partly crystallised if its cations' strongest Bragg peak is over half a perfect crystal's. Glassy ones have 0.15 to 0.4 of it, and some lie between.", "The hybrid's gaps of these glasses can miss those of real films by about 2 eV either way. Silica's is 9.9 eV against a measured 8.9 (Afanas'ev and Stesmans, 2000)."], "quench_ps": 13.8, "partly_crystallised": false, "density_g_cm3": 5.668, "optical_permittivity_zz": 3.952, "gap_ev": {"r2scan": 3.353, "hse06": 4.317, "dielectric_dependent_pbe0": 5.08, "dielectric_dependent_pbe0_with_vibrations": 5.128}, "cations": {"La": {"anions_around": 5.941, "median_bond_angstrom": 2.436}, "Y": {"anions_around": 5.75, "median_bond_angstrom": 2.29}}, "largest_force_left_ev_angstrom": 0.013, "structure_from_learned_potential": {"lattice_angstrom": [[12.01, 0.0, 0.0], [0.0, 12.01, 0.0], [0.0, 0.0, 12.01]], "sites_fractional": [["O", 0.6657, 0.3989, 0.2797], ["La", 0.9419, 0.2322, 0.002], ["O", 0.5278, 0.1797, 0.2691], ["O", 0.7214, 0.7392, 0.6054], ["La", 0.9097, 0.3298, 0.7117], ["O", 0.7796, 0.2718, 0.8459], ["O", 0.7951, 0.8776, 0.052], ["O", 0.8756, 0.6371, 0.1159], ["O", 0.0191, 0.1011, 0.1566], ["O", 0.3965, 0.2617, 0.4711], ["O", 0.8968, 0.3873, 0.3725], ["O", 0.5461, 0.1125, 0.0264], ["O", 0.5713, 0.9339, 0.8271], ["La", 0.7142, 0.3849, 0.4737], ["La", 0.8314, 0.4777, 0.213], ["La", 0.0165, 0.2434, 0.2995], ["O", 0.3469, 0.6069, 0.1363], ["La", 0.3603, 0.4507, 0.4641], ["O", 0.312, 0.8544, 0.9606], ["O", 0.732, 0.9508, 0.4976], ["La", 0.4899, 0.9867, 0.164], ["La", 0.569, 0.6671, 0.492], ["La", 0.656, 0.424, 0.9148], ["Y", 0.8649, 0.0686, 0.5554], ["O", 0.213, 0.8442, 0.4482], ["Y", 0.844, 0.0034, 0.1843], ["O", 0.5251, 0.0515, 0.6024], ["O", 0.7923, 0.1195, 0.0429], ["O", 0.3212, 0.105, 0.1291], ["O", 0.3558, 0.3962, 0.2622], ["La", 0.6567, 0.2338, 0.1474], ["La", 0.0972, 0.7948, 0.5984], ["O", 0.1678, 0.1347, 0.3882], ["La", 0.6097, 0.0811, 0.4174], ["O", 0.5266, 0.2544, 0.8333], ["O", 0.2555, 0.3794, 0.9839], ["La", 0.9524, 0.5194, 0.961], ["La", 0.4266, 0.6897, 0.9874], ["O", 0.2689, 0.0939, 0.8922], ["O", 0.7993, 0.532, 0.8428], ["O", 0.9614, 0.6781, 0.5254], ["O", 0.6747, 0.9982, 0.2461], ["La", 0.1679, 0.0022, 0.053], ["La", 0.1966, 0.4761, 0.1483], ["O", 0.5077, 0.7978, 0.1374], ["O", 0.5978, 0.5921, 0.0411], ["La", 0.8622, 0.6418, 0.7], ["La", 0.3883, 0.2372, 0.9849], ["La", 0.1779, 0.2543, 0.5523], ["O", 0.3018, 0.6156, 0.8529], ["O", 0.1556, 0.374, 0.3963], ["La", 0.3605, 0.9534, 0.5311], ["O", 0.9829, 0.9222, 0.5194], ["La", 0.3852, 0.9556, 0.8206], ["La", 0.1294, 0.0665, 0.756], ["O", 0.132, 0.6294, 0.2781], ["La", 0.0797, 0.9668, 0.3502], ["O", 0.5339, 0.3572, 0.0628], ["La", 0.0194, 0.4999, 0.4694], ["La", 0.2017, 0.4526, 0.8042], ["O", 0.0191, 0.0698, 0.9092], ["O", 0.105, 0.6154, 0.0331], ["La", 0.2922, 0.7384, 0.2869], ["O", 0.2211, 0.8915, 0.7207], ["La", 0.1506, 0.7389, 0.8779], ["Y", 0.0293, 0.7409, 0.1535], ["La", 0.507, 0.4981, 0.2015], ["La", 0.8305, 0.7965, 0.4321], ["La", 0.4556, 0.2338, 0.6537], ["O", 0.7332, 0.2073, 0.5329], ["O", 0.0446, 0.8494, 0.0016], ["O", 0.005, 0.3774, 0.1431], ["O", 0.9058, 0.0954, 0.3638], ["La", 0.6971, 0.7426, 0.1393], ["O", 0.0472, 0.5878, 0.7986], ["O", 0.4286, 0.993, 0.3597], ["La", 0.8919, 0.9198, 0.8918], ["O", 0.3109, 0.3725, 0.6557], ["O", 0.0758, 0.4048, 0.6238], ["O", 0.2938, 0.1144, 0.6506], ["O", 0.7886, 0.0078, 0.7313], ["La", 0.3386, 0.2012, 0.2981], ["O", 0.0076, 0.1683, 0.6336], ["O", 0.4198, 0.615, 0.3769], ["O", 0.98, 0.8082, 0.7618], ["O", 0.7858, 0.3817, 0.0539], ["Y", 0.6404, 0.9056, 0.6567], ["O", 0.9258, 0.8538, 0.2681], ["O", 0.0206, 0.3542, 0.8671], ["La", 0.6685, 0.1111, 0.8711], ["O", 0.7037, 0.6709, 0.3348], ["O", 0.4857, 0.8163, 0.5836], ["O", 0.5458, 0.4737, 0.534], ["O", 0.8452, 0.4726, 0.5905], ["O", 0.1695, 0.8671, 0.2033]]}, "structure_after_r2scan": {"lattice_angstrom": [[11.641, 0.1, 0.082], [0.1, 12.226, -0.506], [0.082, -0.506, 12.353]], "sites_fractional": [["O", 0.6685, 0.4071, 0.2782], ["La", 0.933, 0.2448, 0.9854], ["O", 0.5338, 0.1682, 0.2619], ["O", 0.7307, 0.7524, 0.5871], ["La", 0.8925, 0.3465, 0.7101], ["O", 0.7817, 0.2659, 0.854], ["O", 0.7842, 0.8662, 0.0464], ["O", 0.8695, 0.6394, 0.1186], ["O", 0.018, 0.0635, 0.1865], ["O", 0.4667, 0.2836, 0.4757], ["O", 0.9064, 0.4001, 0.3694], ["O", 0.5394, 0.097, 0.0324], ["O", 0.5815, 0.9358, 0.8128], ["La", 0.7191, 0.3788, 0.4661], ["La", 0.8351, 0.49, 0.2183], ["La", 0.9903, 0.2317, 0.2878], ["O", 0.3374, 0.5874, 0.1401], ["La", 0.3848, 0.4548, 0.5067], ["O", 0.307, 0.8449, 0.9664], ["O", 0.7478, 0.9643, 0.4976], ["La", 0.4759, 0.983, 0.1712], ["La", 0.5781, 0.6733, 0.4742], ["La", 0.6474, 0.415, 0.921], ["Y", 0.868, 0.0739, 0.5955], ["O", 0.2194, 0.8429, 0.4447], ["Y", 0.834, 0.9947, 0.1774], ["O", 0.538, 0.057, 0.5919], ["O", 0.7984, 0.108, 0.034], ["O", 0.3067, 0.1029, 0.1522], ["O", 0.3412, 0.3536, 0.1949], ["La", 0.6681, 0.2303, 0.1554], ["La", 0.0939, 0.8184, 0.5969], ["O", 0.1436, 0.1506, 0.3877], ["La", 0.625, 0.0829, 0.4062], ["O", 0.5241, 0.25, 0.8417], ["O", 0.2547, 0.3727, 0.9638], ["La", 0.927, 0.5366, 0.9491], ["La", 0.4084, 0.6748, 0.0019], ["O", 0.2877, 0.0802, 0.9029], ["O", 0.7848, 0.5174, 0.8178], ["O", 0.9742, 0.6824, 0.5261], ["O", 0.6664, 0.9465, 0.2517], ["La", 0.1683, 0.9916, 0.0564], ["La", 0.1824, 0.4636, 0.1291], ["O", 0.4788, 0.7892, 0.1529], ["O", 0.5831, 0.5828, 0.0478], ["La", 0.8543, 0.6446, 0.6898], ["La", 0.3843, 0.2331, 0.0122], ["La", 0.1705, 0.2545, 0.5584], ["O", 0.2976, 0.6156, 0.8423], ["O", 0.2085, 0.3871, 0.4296], ["La", 0.3667, 0.9599, 0.5301], ["O", 0.9905, 0.943, 0.5117], ["La", 0.3914, 0.9275, 0.8321], ["La", 0.1463, 0.0838, 0.7739], ["O", 0.1151, 0.6238, 0.2607], ["La", 0.0986, 0.9641, 0.3419], ["O", 0.5474, 0.345, 0.0631], ["La", 0.0318, 0.4988, 0.4777], ["La", 0.1949, 0.4525, 0.8085], ["O", 0.0297, 0.0669, 0.9228], ["O", 0.1027, 0.6107, 0.0156], ["La", 0.2885, 0.7184, 0.2894], ["O", 0.2241, 0.9055, 0.7215], ["La", 0.1385, 0.7359, 0.8679], ["Y", 0.0298, 0.7386, 0.1464], ["La", 0.4959, 0.4828, 0.1989], ["La", 0.8426, 0.8041, 0.4263], ["La", 0.4632, 0.2281, 0.6627], ["O", 0.772, 0.2265, 0.5607], ["O", 0.0362, 0.8447, 0.0024], ["O", 0.0088, 0.3491, 0.1498], ["O", 0.8004, 0.1567, 0.2891], ["La", 0.6845, 0.7489, 0.1502], ["O", 0.0277, 0.5919, 0.7921], ["O", 0.4212, 0.0155, 0.3664], ["La", 0.8876, 0.9271, 0.9006], ["O", 0.318, 0.3686, 0.6626], ["O", 0.0688, 0.4039, 0.6297], ["O", 0.2935, 0.1239, 0.64], ["O", 0.7934, 0.0126, 0.7376], ["La", 0.3406, 0.2133, 0.314], ["O", 0.0147, 0.1742, 0.6603], ["O", 0.4188, 0.5945, 0.3753], ["O", 0.9746, 0.8126, 0.759], ["O", 0.7976, 0.3999, 0.0494], ["Y", 0.6457, 0.9136, 0.6447], ["O", 0.9301, 0.8627, 0.2679], ["O", 0.0115, 0.368, 0.8709], ["La", 0.6598, 0.11, 0.8792], ["O", 0.7176, 0.6753, 0.3265], ["O", 0.4904, 0.8243, 0.5767], ["O", 0.5766, 0.5049, 0.5378], ["O", 0.8484, 0.4803, 0.5797], ["O", 0.1812, 0.8527, 0.1996]]}, "run_times": ["r²SCAN and HSE06 on the channel's crystal in our DFT code (8 atoms): 26 s on 16 vCPUs (Intel Xeon).", "melt, quench and vibrations of the glass with PET-MAD, 6 runs (95 atoms): 1,788 to 1,852 s each on 4 vCPUs (AMD EPYC).", "r²SCAN relaxation of the glass in our DFT code, 6 runs (95 atoms): 297 to 774 s each on 16 vCPUs (AMD EPYC, Intel Xeon).", "levels of the glass in our DFT code, once with HSE06 and twice with dielectric-dependent PBE0, 6 runs (95 atoms): 332 to 578 s each on 16 vCPUs (AMD EPYC, Intel Xeon).", "melt and quench of the insulator on the channel with PET-MAD, 10 runs (204 atoms): 980 to 2,037 s each on 16 vCPUs (AMD EPYC).", "r²SCAN relaxation of the stack in our DFT code, 10 runs (204 atoms): 153 to 421 s each on 16 vCPUs (AMD EPYC, Intel Xeon)."]}